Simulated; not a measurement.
{"formula": "Y3AsS6", "space_group": "Cmc2_1", "property": "dielectric response", "method": {"name": "r²SCAN perturbation theory, at 0 K", "program": "dft", "known_error": "In our tests against measurements, in r²SCAN, electronic permittivities of main-group and closed-shell compounds were typically 4% too high (65 crystals), and static ones under 20 were 4% off (85, mostly measured at room temperature)."}, "notes": ["The indices and the reflectance, at normal incidence, hold well below the gap and above the vibrations, and the polarisability is by Clausius and Mossotti's relation. A single permittivity is a mean over directions, and the single index and the reflectance follow from the mean electronic permittivity. The principal indices are listed lowest first, and the birefringence is their spread.", "Tensors have x along a and y in the plane of a and b, and a Born tensor is that of the atom at its site's listed position, with a row for each direction of the field. An element's sites are numbered in the structure's order.", "The listed frequencies are harmonic, at Γ and transverse, with each degenerate set given once, and a negative one is imaginary. Stability away from Γ wasn't calculated.", "The static permittivity is for a cell that keeps its shape, so it leaves out any part from a piezoelectric strain.", "The remaining notes are on the crystal's structure and ground state.", "The gap in r²SCAN is typically 20 to 30% too narrow, by our tests."], "caution": "Some of these results are doubtful; see the notes after them.", "structure": {"cell": {"a": 10.547, "b": 13.107, "c": 6.911}, "sites": [["Y", "4a", 0, 0.0994, 0], ["Y", "8b", 0.1865, 0.3973, 0.0733], ["As", "4a", 0, 0.3207, 0.638], ["S", "4a", 0, 0.276, 0.2107], ["S", "4a", 0, 0.4753, 0.8196], ["S", "8b", 0.1628, 0.2396, 0.7875], ["S", "8b", 0.1643, 0.0242, 0.2846]], "relaxed_in": "r²SCAN", "starting_structure": "a calculated one from the Alexandria database"}, "values": {"static_permittivity": 14.4, "electronic_permittivity": 6.6, "ionic_permittivity": 7.79, "refractive_index": 2.57, "principal_refractive_indices": [2.519, 2.543, 2.645], "birefringence": 0.126, "reflectance_below_the_gap": 0.193, "electronic_polarisability_Å3_per_formula_unit": 37.1, "static_permittivity_tensor": [[13.6, 0, 0], [0, 13.5, 0], [0, 0, 16.0]], "electronic_permittivity_tensor": [[6.35, 0, 0], [0, 6.47, 0], [0, 0, 7.0]], "born_charges_e": [{"site": "Y1", "mean": 3.79, "tensor": [[3.2, 0, 0], [0, 4.25, -0.14], [0, 0.24, 3.91]]}, {"site": "Y2", "mean": 3.84, "tensor": [[4.27, 0.51, 0.51], [0.19, 3.48, -0.03], [0.25, -0.24, 3.76]]}, {"site": "As", "mean": 2.67, "tensor": [[2.29, 0, 0], [0, 2.39, 0.16], [0, 0.44, 3.33]]}, {"site": "S1", "mean": -2.82, "tensor": [[-2.55, 0, 0], [0, -2.79, -0.45], [0, 0.01, -3.13]]}, {"site": "S2", "mean": -2.41, "tensor": [[-2.04, 0, 0], [0, -2.41, -0.21], [0, -0.45, -2.77]]}, {"site": "S3", "mean": -1.93, "tensor": [[-2.04, 0.75, -0.2], [0.76, -2.01, -0.02], [-0.08, 0.05, -1.74]]}, {"site": "S4", "mean": -2.52, "tensor": [[-2.68, -0.14, -0.32], [-0.04, -2.18, -0.06], [0.01, -0.1, -2.69]]}], "infrared_active_frequencies_cm-1": [64, 72, 78, 93, 97, 100, 102, 104, 107, 108, 121, 141, 144, 161, 164, 166, 166, 177, 189, 190, 193, 202, 206, 209, 213, 218, 228, 232, 242, 244, 249, 250, 250, 261, 274, 281, 283, 287, 294, 310, 310, 334, 362, 363], "permittivity_that_each_adds": [0.23, 0.0, 0.01, 0.11, 0.0, 0.0, 0.06, 0.0, 0.02, 0.17, 0.21, 0.18, 0.04, 0.06, 0.41, 0.11, 0.3, 0.17, 0.07, 0.05, 0.0, 1.1, 0.76, 0.31, 0.0, 0.86, 0.51, 0.28, 0.32, 0.17, 0.43, 0.03, 0.0, 0.12, 0.24, 0.0, 0.01, 0.04, 0.1, 0.06, 0.0, 0.15, 0.07, 0.01], "other_optical_frequencies_cm-1": [-11, 84, 99, 115, 120, 168, 181, 214, 221, 239, 253, 288, 345], "highest_polar_longitudinal_frequency_cm-1": 375}, "ground_state": {"method": "r²SCAN", "program": "dft", "energy_above_hull_meV_per_atom": 62, "magnetic_order": "none"}, "notes_on_the_results": {"notes": ["The k-mesh may be coarse for the vibrations. It wasn't refined further, since a small error in their forces would change the static permittivity by under 4%.", "Of the 7.79 that the ions add to the mean permittivity, 1.10 comes from the vibration at 202 cm⁻¹ (kinetic energy 80% S and 20% Y), 0.86 from that at 218 cm⁻¹ (54% S and 43% Y) and 0.76 from that at 206 cm⁻¹ (67% S and 28% Y).", "The lowest optical vibration's kinetic energy is 48% As and 43% S, and the highest one's 82% S and 18% As.", "The lowest frequency is too near zero to tell whether the crystal would distort, since for such a vibration a real one under 20 cm⁻¹ can't be told from an imaginary one.", "By site, the lowest vibration's kinetic energy is 48% As and 38% S3."]}, "run_times": {"this_property": ["r²SCAN DFPT Γ-point phonons, permittivity and Born charges with their ground state (20 atoms, 36 k-points, further k-points of its own for the field's response): 55 s on 16 vCPUs (AMD EPYC)."]}}